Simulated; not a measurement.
{"kind": "a ferroelectric domain wall in a random alloy", "material": "Al₀.₉₁₇Sc₀.₀₈₃N", "phase": "wurtzite (P6₃mc), whose non-polar parent has flat hexagonal layers. That phase is assumed, and needn't be the stable one, nor switch in practice", "condition": "on its own relaxed lattice", "wall": "180° wall on (11-20), the armchair inversion boundary", "method": "Plane-wave PAW DFT at 0 K, with no applied field and no zero-point energy, in the DFT code, whose builds are named with the runs below. The main method is r²SCAN+rVV10, on whose forces the structures were relaxed. The periodic cell has 240 sites and two walls, and is 24 Å long. It holds one random arrangement (number 1), with the guests spread evenly over the planes, and its lattice is the single domain's, relaxed in the host's shape. The wall's energy is the mean of four walls, from two cells in which the domains have changed places, so that the alloy's local preference for either domain cancels. One wall was then put at four places, 1.6 Å apart, which climbing elastic bands join, with the wall held flat, so that all the rows of atoms in one plane reverse together. A wall that moves row by row meets lower barriers. The learned potential PET-MAD proposed starts and steps. It relaxed 6 shaken copies of each single domain, 11 of each place of the wall and several starting paths for each band, and DFT tried the lowest. A copy of a single domain in which a row had reversed wasn't counted, though in a rich alloy one can be lower. The values in r²SCAN, PBEsol, LDA and HSE06 are single points on the main method's structures, stretched as each one's lattice of the pure host is, which tend to agree better than separate relaxations would. In a rich alloy the pure host's stretch leaves the other methods under stress. The DFT code's energies are on a shifted 2×2×1 k-mesh, at a cutoff of 540 eV (510 in HSE06). Its search for lower electronic states was on for each of those points, which were closed shells, without spin.", "numerical_checks": "One arrangement in a small cell is only a sample. Along one series of AlScN the wall's energy strayed from a smooth trend by up to about 20%. Barriers hold only for the cell that is named, since in AlN eight lone defects' effects on one changed by 100% of their mean size, on average, in a cell of twice the area.", "series": ["The 180° wall on (11-20), the armchair inversion boundary, in AlN alloyed with Sc, in arrangement 1, changing the share of its Al that is replaced", "The 180° wall on (11-20), the armchair inversion boundary, in AlN with about 8% of its Al replaced, in arrangement 1, changing the guests"], "lab_check": "No measured barrier or binding energy was found, nor any directly measured wall energy, so those are unchecked. The main method met five of six marks on walls' structure and gap, which were set beforehand. At GaN's (10-10) wall one domain's Ga layers lie 7.5 pm along c from the other's N layers, against a measured 8 ± 1 (7% less), and the wall expands by 4.7 pm, against 0 ± 4, which is the miss (1.7% of the planes' spacing; Labat et al., doi:10.1021/acsnano.5b03857). That plane is lower than (11-20), as is seen. The gap there is unchanged within 0.4%, where luminescence suggests a fall of 0.55% (arXiv:1607.04036). That met its mark only barely, so small changes of a gap shouldn't be trusted. In GaN with 31% Sc, the steps between facing columns are 2% larger for the metals, and 15% smaller for N, than those imaged in a film that its authors modelled at that share (arXiv:2312.08645).", "wall_energy_mJ_per_m2": {"r²SCAN+rVV10": 268, "r²SCAN": 255, "PBEsol": 261, "LDA": 275, "HSE06": 257}, "mean_barrier_of_the_three_steps_in_both_directions_mJ_per_m2": {"r²SCAN+rVV10": 280, "r²SCAN": 281, "PBEsol": 255, "LDA": 268, "HSE06": 277}, "agreement": "The methods agree on the sign of the wall's energy, and span 7% of the largest value. The methods agree on the sign of the mean barrier to one step of the wall, and span 9% of the largest value.", "frame": "The wall lies in the xy plane, with the domain A above it and B below, and a step moves it upwards, so that B grows. From the non-polar parent, A's cations are shifted against its anions towards +x, and B's towards −x, and at a 90° wall both towards +z as well. A row is a line of atoms along x.", "steps": [{"band": 1, "cations_in_the_rows_that_reverse": {"Al": 8}, "barrier_upwards_and_downwards_eV": {"r²SCAN+rVV10": [2.007, 2.004], "r²SCAN": [2.013, 2.011], "PBEsol": [1.834, 1.829], "LDA": [1.901, 1.897], "HSE06": [1.984, 1.978]}}, {"band": 2, "cations_in_the_rows_that_reverse": {"Al": 7, "Sc": 1}, "barrier_upwards_and_downwards_eV": {"r²SCAN+rVV10": [1.85, 1.871], "r²SCAN": [1.866, 1.881], "PBEsol": [1.68, 1.705], "LDA": [1.746, 1.768], "HSE06": [1.826, 1.849]}}, {"band": 3, "cations_in_the_rows_that_reverse": {"Al": 7, "Sc": 1}, "barrier_upwards_and_downwards_eV": {"r²SCAN+rVV10": [1.845, 1.836], "r²SCAN": [1.856, 1.845], "PBEsol": [1.676, 1.684], "LDA": [1.736, 1.754], "HSE06": [1.822, 1.809]}}], "in_r²SCAN+rVV10": {"lattice_Å": {"a": 3.14, "c": 4.995}, "shift_between_the_domains_as_a_share_of_the_pure_host's": 0.989, "wall's_area_in_the_cell_Å2": 108.7, "pure_host's_wall_energy_mJ_per_m2": 299, "bonds_and_charges": {"about": "An ion's neighbours are the counter-ions within 1.27 times the mean of its three shortest bonds.", "in_a_single_domain": {"Al": {"ions_by_number_of_neighbours": {"4": 110}, "shortest_mean_longest_bond_Å": [1.848, 1.895, 1.954], "least_and_most_Bader_charge": [2.49, 2.5]}, "N": {"least_and_most_Bader_charge": [-2.5, -2.16]}, "Sc": {"ions_by_number_of_neighbours": {"4": 10}, "shortest_mean_longest_bond_Å": [2.017, 2.053, 2.092], "least_and_most_Bader_charge": [1.88, 1.89]}}, "within_2.9_Å_of_the_walls": {"Al": {"ions_by_number_of_neighbours": {"4": 59}, "shortest_mean_longest_bond_Å": [1.837, 1.889, 2.002], "least_and_most_Bader_charge": [2.5, 2.5]}, "N": {"least_and_most_Bader_charge": [-2.51, -2.17]}, "Sc": {"ions_by_number_of_neighbours": {"4": 5}, "shortest_mean_longest_bond_Å": [2.004, 2.051, 2.119], "least_and_most_Bader_charge": [1.87, 1.89]}}}}, "gap_on_the_k-mesh,_which_misses_Γ,_in_a_single_domain_and_with_the_walls_eV": {"r²SCAN+rVV10": [4.86, 4.74], "HSE06": [5.78, 5.65]}, "structure_in_r²SCAN+rVV10": {"about": "The atoms within 2.9 Å of the plane where the domains were joined, in Å.", "cell": [[9.99, 0.0, 0.0], [0.0, 10.877, 0.0], [-0.009, 2.75, 23.625]], "atoms": ["Al -0.287 4.439 -2.366", "Al 2.163 6.255 -2.359", "N 0.270 6.253 -2.337", "N 2.702 4.445 -2.373", "Al -0.274 9.893 -2.344", "Al 2.233 0.818 -2.386", "N 0.343 0.806 -2.389", "N 2.822 9.893 -2.376", "Sc 4.780 4.392 -2.343", "Al 7.270 6.264 -2.356", "N 5.409 6.303 -2.249", "N 7.777 4.444 -2.397", "Al 4.724 9.932 -2.377", "Al 7.223 0.828 -2.424", "N 5.318 0.851 -2.400", "N 7.820 9.898 -2.363", "Al -0.217 1.752 -0.863", "Al 2.188 3.520 -0.818", "N 0.277 3.544 -0.808", "N 2.793 1.745 -0.837", "Al -0.247 7.198 -0.805", "Al 2.241 8.955 -0.838", "N 0.323 8.974 -0.820", "N 2.787 7.166 -0.828", "Al 4.720 1.706 -0.843", "Al 7.271 3.525 -0.812", "N 5.369 3.419 -0.655", "N 7.874 1.793 -0.978", "Al 4.710 7.200 -0.805", "Al 7.210 8.910 -0.867", "N 5.287 8.955 -0.874", "N 7.844 7.168 -0.839", "Al 0.432 9.896 0.827", "Al 2.883 0.771 0.794", "N -0.048 0.829 0.796", "N 2.343 9.867 0.821", "Al 0.388 4.476 0.840", "Al 2.896 6.230 0.824", "N -0.151 6.264 0.842", "N 2.302 4.460 0.821", "Al 5.381 9.813 0.790", "Sc 7.823 0.793 0.796", "N 4.827 0.690 0.706", "N 7.288 9.739 0.797", "Al 5.440 4.499 0.869", "Al 7.917 6.255 0.805", "N 4.811 6.255 0.811", "N 7.375 4.464 0.853", "Al 0.454 7.172 2.372", "Al 2.914 8.974 2.371", "N -0.173 8.972 2.368", "N 2.350 7.166 2.373", "Al 0.458 1.729 2.375", "Al 2.889 3.586 2.374", "N -0.140 3.537 2.396", "N 2.411 1.726 2.385", "Al 5.387 7.175 2.336", "Al 7.913 8.957 2.349", "N 4.802 8.970 2.357", "N 7.265 7.211 2.258", "Sc 5.285 1.736 2.409", "Al 7.941 3.533 2.412", "N 4.753 3.703 2.393", "N 7.344 1.775 2.507"]}, "run_times": ["r²SCAN+rVV10 relaxation of the unit cell, with starts or steps proposed by the learned potential PET-MAD, and its Berry phases (4 atoms): 26 s on 8 vCPUs (AMD EPYC).", "r²SCAN+rVV10 relaxations and elastic bands of a clean wall in the DFT code, with starts or steps proposed by the learned potential PET-MAD (60 atoms): 322 s on 8 vCPUs (AMD EPYC).", "r²SCAN+rVV10 single points, with a search for lower electronic states (60 atoms): 61 s on 8 vCPUs (AMD EPYC).", "r²SCAN+rVV10 relaxations of the alloy's two single domains, in the DFT code, with starts or steps proposed by the learned potential PET-MAD (240 atoms): 424 s on 16 vCPUs (AMD EPYC).", "r²SCAN+rVV10 relaxations of the alloy with the wall at one place, in the DFT code, with starts or steps proposed by the learned potential PET-MAD, 5 runs (240 atoms): 166 to 283 s each on 16 vCPUs (AMD EPYC).", "r²SCAN+rVV10 elastic bands of one step of the wall, in the DFT code, with starts or steps proposed by the learned potential PET-MAD, 3 runs (240 atoms): 1,462 to 2,342 s each on 16 vCPUs (AMD EPYC).", "r²SCAN+rVV10 single points, with a search for lower electronic states (240 atoms): 1,466 s on 16 vCPUs (AMD EPYC).", "r²SCAN relaxation of the unit cell, with starts or steps proposed by the learned potential PET-MAD, and its Berry phases (4 atoms): 22 s on 8 vCPUs (AMD EPYC).", "r²SCAN single points, with a search for lower electronic states (240 atoms): 1,817 s on 16 vCPUs (AMD EPYC).", "PBEsol relaxation of the unit cell, with starts or steps proposed by the learned potential PET-MAD, and its Berry phases (4 atoms): 20 s on 8 vCPUs (AMD EPYC).", "PBEsol single points, with a search for lower electronic states (240 atoms): 316 s on 16 vCPUs (AMD EPYC).", "LDA relaxation of the unit cell, with starts or steps proposed by the learned potential PET-MAD, and its Berry phases (4 atoms): 17 s on 8 vCPUs (AMD EPYC).", "LDA single points, with a search for lower electronic states (240 atoms): 311 s on 16 vCPUs (AMD EPYC).", "HSE06 relaxation of the unit cell, with starts or steps proposed by the learned potential PET-MAD (4 atoms): 19 s on 8 vCPUs (AMD EPYC).", "HSE06 single points, with a search for lower electronic states (240 atoms): 137 s on one H200."]}